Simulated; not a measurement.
{"property": "hyperfine couplings of a paramagnetic defect, as ESR and ENDOR would see them", "host": "diamond", "formula": "C", "defect": "S on a site of C next to S on a site of C", "symbol": "S_C–S_C", "charge": -1, "spin_S": "1/2", "method": "Every coupling is calculated by DFT, and not measured, in the plane-wave PAW program VASP 6.6.1 (a patched build), with the tensors as in Szász, Hornos, Marsman and Gali (Phys. Rev. B 88, 075202). Each is under its method's name: the screened hybrid HSE06; DD-PBE0, an unscreened hybrid with a share of 1/ε∞ = 0.173 of exact exchange (with ε∞ from r²SCAN in our DFT code); the meta-GGA r²SCAN; or the GGA PBEsol. With less exact exchange a trapped carrier tends to spread further. The cell has 216 sites, on r²SCAN's lattice from our DFT code, with the Γ point alone, a cutoff of 400 eV and the PAW files C and S_GW. The starting structure and the spin came from an earlier search over sites, shapes and spins, in r²SCAN and HSE06 in our DFT code. HSE06 relaxed it at that spin, aiming at forces under 0.05 eV/Å. Each method was then made self-consistent at that one structure and spin, from HSE06's orbitals. The contact term includes VASP's perturbative term for the core's polarisation at C, which VASP finds with a GGA's potential in every method. It leaves out the frozen core's polarisation at S. The calculation is scalar-relativistic, with no spin–orbit coupling, and so has no g shift and no orbital term. It has no vibrations either. Nuclear spins, moments and abundances are from EasySpin's table, after Stone (IAEA INDC(NDS)-0658 and 0650).", "lab_check": "For nuclei other than transition-metal guests' own, the method passed its check against 73 measured couplings of 45 centres: HSE06's median error in a coupling's size was 7%, with 65 within 30%. DD-PBE0's was 7%, r²SCAN's 10% and PBEsol's 19%. HSE06's median error in 16 measured quadrupole couplings' sizes was 8%, and 58 of 71 centres had the point group of their source's model. Signs weren't checked, and many of the measured values were read from abstracts or from others' tables. Another 8 measured centres have no finished calculation.", "known_error": "In tests in HSE06 on a few centres, the largest coupling of the atom with the most spin changed by up to 7% in a cell twice as large (5 centres, in SiC, AlN, Si₃N₄ and HfO₂), by up to 3% with a higher cutoff and finer grids (9 centres), and by under 1% when relaxed further (10). In the first two of those tests, weaker couplings changed by up to 11% and 6%. All of those were at the Γ point. For five more centres in smaller cells of InGaZnO₄, In₂O₃ and ZnO, three of them at a mean-value point, the higher cutoff and finer grids changed none by over 4%. In narrower gaps the spin reaches further, and the errors are larger: for Se⁺ in Si, in PBEsol, 512 sites on a mesh changed the nearest Si's coupling by about 20%, and a weaker one by over a factor of two. Each PAW file was tested on a few small radicals or free ions, against all-electron X2C in PySCF in the same functional, with the coupling's operator by our own code. Each isotope below has VASP's error in a for the worst test with s-like spin, and for the worst with pure p or d spin, whose a comes from polarisation alone, where there was such a test. Those errors are percentages of the all-electron HSE06 value, and a positive one lies on the side away from zero. With p or d spin, much of r²SCAN's and PBEsol's difference from HSE06 in a is this error in the core's treatment, so b and the atoms' spins compare the functionals more fairly. The field gradients weren't tested in that way. Quadrupole couplings of B, Zn, Ga, Ge and In may be somewhat off. Searching 61 defects again, with three times the random moves, found a lower state at 7 of their 183 stable charges (4%).", "definitions": "Couplings are for H = S·A·I, with the state's whole spin S, and include the sign of the isotope's magnetic moment. The isotropic part a is the contact term. The axial part b is half of the dipolar principal value of largest size, so an axial tensor has a + 2b along its axis and a − b across it. At g = 2, 28.0 MHz splits a line by 1 mT. Vzz is the electric field gradient's principal value of largest size, and η is |Vxx − Vyy|/|Vzz|. In the methods other than HSE06, b and Vzz are from the principal values whose axes lie nearest to HSE06's. An atom's spin is the net spin, in electrons, of all the space that is nearer to it than to any other atom, so a vacancy's is shared among its neighbours. The parts by angular momentum are those within its PAW sphere, which misses much of a diffuse orbital and can take in some of a neighbour's. Places are in Å from the defect's middle. They and the axes are in the Cartesian frame of the primitive cell below. A small v is a vacancy.", "structure_in_HSE06": {"in_words": "One S lies on a 4-fold site of C, with 5 C at 1.79 to 1.92 Å and 1 S at 2.35 Å. One S lies between the sites, with 6 C at 1.66 to 2.10 Å and 1 S at 2.35 Å. A 4-fold site of C is empty, 1.27 Å from the S and 1.15 Å from the S. Those two atoms are 2.35 Å apart. Of the host's other atoms, these have drawn apart: C–C from 1.54 to 2.38 Å and C–C from 1.54 to 2.38 Å.", "atoms_as_element_x_y_z_spin": ["S 0.62 -0.82 0.62 0.02", "S -0.49 0.92 -0.50 0.28", "C -0.68 0.51 1.10 0.10", "C 1.10 0.51 -0.68 0.10", "C -1.08 -1.01 -1.08 0.11", "C -0.36 1.83 -2.02 0.04", "C -2.02 1.83 -0.37 0.04", "C 1.75 -1.96 -0.16 0.00", "C -0.16 -1.96 1.75 0.00", "C 1.76 -0.03 1.76 -0.01", "C -1.17 2.77 -1.17 0.02"]}, "spin_on_all_atoms_by_element": {"HSE06": {"C": 0.7, "S": 0.3}, "DD-PBE0": {"C": 0.7, "S": 0.3}, "r²SCAN": {"C": 0.7, "S": 0.3}, "PBEsol": {"C": 0.73, "S": 0.27}}, "isotopes": {"³³S": {"I": "3/2", "γ/2π_MHz/T": 3.272, "Q_barn": -0.0678, "natural_abundance_percent": 0.76, "tests_on_radicals": {"with s-like spin": {"all_electron_a_in_HSE06_MHz": 230, "VASP's_error_percent": {"HSE06": 1, "r²SCAN": -3, "PBEsol": 3}}, "with pure p spin": {"all_electron_a_in_HSE06_MHz": 34.3, "VASP's_error_percent": {"HSE06": -1, "r²SCAN": -18, "PBEsol": 18}}, "VASP's_error_in_b_in_HSE06_percent": 0}}, "¹³C": {"I": "1/2", "γ/2π_MHz/T": 10.708, "natural_abundance_percent": 1.07, "tests_on_radicals": {"with s-like spin": {"all_electron_a_in_HSE06_MHz": 288, "VASP's_error_percent": {"HSE06": 1, "r²SCAN": 9, "PBEsol": 5}}, "with pure p spin": {"all_electron_a_in_HSE06_MHz": 83.2, "VASP's_error_percent": {"HSE06": 5, "r²SCAN": 40, "PBEsol": 19}}, "VASP's_error_in_b_in_HSE06_percent": 3}}}, "about_the_shells": "No symmetry was imposed on the runs. The approximate point group has those of the crystal's operations that keep the nearby atoms within 0.07 Å (0.2 Å in a flexible network, if its bonds match), and the main spins and their couplings within 15%, in HSE06 or on a mesh if one was run. Spins and tensors are averaged over it, since the supercell and its k-point often have less symmetry than the defect. Where they split like nuclei by more than that, the group found is too low. A shell is the nuclei of one element that lie about as far from the defect's middle and whose principal values match within about 5% of the largest, by symmetry or by chance. Its values are their mean, and its place, neighbours and axis are those of one of them. Only the defect's own atoms, those with the most spin and the most strongly coupled are given, and none that lies nearly as close to the defect's image in the next cell. The values are for one frozen structure, whose spin can be gathered on fewer atoms than ESR finds. A real centre that hops or tunnels between like distortions shows their average, and one on another of the host's sites may differ.", "approximate_point_group": "Cs", "shells": [{"nucleus": "³³S", "count": 1, "role": "the defect's own and the one with the most spin in HSE06", "place_Å": "-0.49 0.92 -0.50", "neighbours": "6 C at 1.66 to 2.10 Å and 1 S at 2.35 Å", "spin_on_each_atom": {"HSE06": 0.284, "DD-PBE0": 0.277, "r²SCAN": 0.287, "PBEsol": 0.243}, "spin_in_its_sphere_in_HSE06": {"s": 0.047, "p": 0.137, "d": 0.064}, "isotropic_a_MHz": {"HSE06": 251, "DD-PBE0": 245, "r²SCAN": 251, "PBEsol": 231}, "axial_b_MHz": {"HSE06": 28.0, "DD-PBE0": 26.8, "r²SCAN": 28.1, "PBEsol": 22.0}, "principal_values_in_HSE06_MHz": [307, 223, 222], "axis_of_b_in_HSE06": "0.31 0.90 0.31", "quadrupole_coupling_eQVzz/h_MHz": {"HSE06": 32.1, "DD-PBE0": 32.0, "r²SCAN": 30.7, "PBEsol": 31.0}, "η_in_HSE06": 0.35}, {"nucleus": "³³S", "count": 1, "role": "the defect's own", "place_Å": "0.62 -0.82 0.62", "from_the_nearest_atom_with_the_most_spin_Å": 2.35, "neighbours": "5 C at 1.79 to 1.92 Å and 1 S at 2.35 Å", "spin_on_each_atom": {"HSE06": 0.018, "DD-PBE0": 0.02, "r²SCAN": 0.014, "PBEsol": 0.026}, "spin_in_its_sphere_in_HSE06": {"s": 0.017, "p": 0.007, "d": -0.003}, "isotropic_a_MHz": {"HSE06": 99.9, "DD-PBE0": 97.5, "r²SCAN": 87.0, "PBEsol": 95.2}, "axial_b_MHz": {"HSE06": 3.29, "DD-PBE0": 3.13, "r²SCAN": 2.96, "PBEsol": 2.73}, "principal_values_in_HSE06_MHz": [107, 96.7, 96.6], "axis_of_b_in_HSE06": "0.68 -0.26 0.68", "quadrupole_coupling_eQVzz/h_MHz": {"HSE06": 16.8, "DD-PBE0": 16.3, "r²SCAN": 16.2, "PBEsol": 14.5}, "η_in_HSE06": 0.19}, {"nucleus": "¹³C", "count": 1, "place_Å": "-1.08 -1.01 -1.08", "from_the_nearest_atom_with_the_most_spin_Å": 2.1, "neighbours": "3 C at 1.52 to 1.55 Å and 1 S at 2.10 Å", "spin_on_each_atom": {"HSE06": 0.113, "DD-PBE0": 0.106, "r²SCAN": 0.105, "PBEsol": 0.087}, "spin_in_its_sphere_in_HSE06": {"s": 0.014, "p": 0.072}, "isotropic_a_MHz": {"HSE06": 85.8, "DD-PBE0": 79.2, "r²SCAN": 84.0, "PBEsol": 58.9}, "core's_part_of_a_in_HSE06_MHz": -14.5, "axial_b_MHz": {"HSE06": 13.1, "DD-PBE0": 12.5, "r²SCAN": 12.7, "PBEsol": 10.1}, "principal_values_in_HSE06_MHz": [112, 72.8, 72.5], "axis_of_b_in_HSE06": "0.56 0.61 0.56"}, {"nucleus": "¹³C", "count": 1, "place_Å": "-1.17 2.77 -1.17", "from_the_nearest_atom_with_the_most_spin_Å": 2.08, "neighbours": "4 C at 1.43 to 1.60 Å and 1 S at 2.08 Å", "spin_on_each_atom": {"HSE06": 0.015, "DD-PBE0": 0.015, "r²SCAN": 0.015, "PBEsol": 0.013}, "spin_in_its_sphere_in_HSE06": {"s": 0.006, "p": 0.001}, "isotropic_a_MHz": {"HSE06": 44.4, "DD-PBE0": 43.4, "r²SCAN": 45.2, "PBEsol": 38.3}, "core's_part_of_a_in_HSE06_MHz": 1.12, "axial_b_MHz": {"HSE06": 1.03, "DD-PBE0": 0.98, "r²SCAN": 0.86, "PBEsol": 0.84}, "principal_values_in_HSE06_MHz": [46.5, 43.4, 43.4], "axis_of_b_in_HSE06": "-0.40 0.82 -0.40"}, {"nucleus": "¹³C", "count": 2, "place_Å": "-0.68 0.51 1.10", "from_the_nearest_atom_with_the_most_spin_Å": 1.66, "neighbours": "2 C at 1.48 Å and 2 S at 1.66 to 1.92 Å", "spin_on_each_atom": {"HSE06": 0.1, "DD-PBE0": 0.098, "r²SCAN": 0.095, "PBEsol": 0.092}, "spin_in_its_sphere_in_HSE06": {"s": 0.005, "p": 0.054}, "isotropic_a_MHz": {"HSE06": 22.3, "DD-PBE0": 20.2, "r²SCAN": 27.8, "PBEsol": 14.4}, "core's_part_of_a_in_HSE06_MHz": -12.3, "axial_b_MHz": {"HSE06": 11.3, "DD-PBE0": 11.1, "r²SCAN": 11.1, "PBEsol": 10.0}, "principal_values_in_HSE06_MHz": [44.9, 11.1, 10.8], "axis_of_b_in_HSE06": "0.45 -0.62 0.64"}, {"nucleus": "¹³C", "count": 2, "place_Å": "1.77 1.66 -0.04", "from_the_nearest_atom_with_the_most_spin_Å": 2.43, "neighbours": "4 C at 1.48 to 1.56 Å", "spin_on_each_atom": {"HSE06": 0.014, "DD-PBE0": 0.014, "r²SCAN": 0.014, "PBEsol": 0.014}, "spin_in_its_sphere_in_HSE06": {"s": 0.004, "p": 0.003}, "isotropic_a_MHz": {"HSE06": 33.1, "DD-PBE0": 33.7, "r²SCAN": 36.1, "PBEsol": 34.3}, "core's_part_of_a_in_HSE06_MHz": 0.32, "axial_b_MHz": {"HSE06": 1.75, "DD-PBE0": 1.69, "r²SCAN": 1.77, "PBEsol": 1.41}, "principal_values_in_HSE06_MHz": [36.7, 31.7, 31.0], "axis_of_b_in_HSE06": "0.99 0.10 0.13"}, {"nucleus": "¹³C", "count": 2, "place_Å": "-0.36 1.83 -2.02", "from_the_nearest_atom_with_the_most_spin_Å": 1.78, "neighbours": "3 C at 1.50 to 1.52 Å and 1 S at 1.78 Å", "spin_on_each_atom": {"HSE06": 0.036, "DD-PBE0": 0.037, "r²SCAN": 0.037, "PBEsol": 0.037}, "spin_in_its_sphere_in_HSE06": {"s": 0.003, "p": 0.013}, "isotropic_a_MHz": {"HSE06": 20.1, "DD-PBE0": 20.2, "r²SCAN": 25.1, "PBEsol": 19.5}, "core's_part_of_a_in_HSE06_MHz": -2.54, "axial_b_MHz": {"HSE06": 3.54, "DD-PBE0": 3.56, "r²SCAN": 3.71, "PBEsol": 3.5}, "principal_values_in_HSE06_MHz": [27.2, 17.1, 16.0], "axis_of_b_in_HSE06": "0.23 -0.32 0.92"}, {"nucleus": "¹³C", "count": 1, "place_Å": "1.66 3.46 1.66", "from_the_nearest_atom_with_the_most_spin_Å": 3.97, "neighbours": "4 C at 1.54 to 1.56 Å", "spin_on_each_atom": {"HSE06": 0.015, "DD-PBE0": 0.015, "r²SCAN": 0.017, "PBEsol": 0.014}, "spin_in_its_sphere_in_HSE06": {"s": 0.003, "p": 0.009}, "isotropic_a_MHz": {"HSE06": 21.4, "DD-PBE0": 21.3, "r²SCAN": 24.5, "PBEsol": 20.8}, "core's_part_of_a_in_HSE06_MHz": -1.59, "axial_b_MHz": {"HSE06": 1.84, "DD-PBE0": 1.82, "r²SCAN": 1.98, "PBEsol": 1.66}, "principal_values_in_HSE06_MHz": [25.1, 19.6, 19.5], "axis_of_b_in_HSE06": "0.57 0.59 0.57"}], "agreement_between_methods": {"about": "Each is against HSE06. The overlap is 1 − Σ|s − s′|/Σ(|s| + |s′|) over all atoms, and is 1 where their spins are the same. The counts and the mean are over the shells above that have a principal value of 5 MHz or more in HSE06, and the mean is of the changes' sizes, in the principal value whose axis lies nearest to that of HSE06's largest.", "DD-PBE0": {"overlap_of_the_atoms'_spins": 0.98, "shells_with_the_same_sign_of_a": "8 of 8", "same_strongest_shell": true, "mean_change_in_the_largest_principal_value_percent": 3}, "r²SCAN": {"overlap_of_the_atoms'_spins": 0.97, "shells_with_the_same_sign_of_a": "8 of 8", "same_strongest_shell": true, "mean_change_in_the_largest_principal_value_percent": 9}, "PBEsol": {"overlap_of_the_atoms'_spins": 0.91, "shells_with_the_same_sign_of_a": "8 of 8", "same_strongest_shell": true, "mean_change_in_the_largest_principal_value_percent": 11}}, "host_crystal": {"space_group": "Fd-3m", "primitive_cell_Å": ["0.0000 1.7799 -1.7799", "-1.7799 -1.7799 0.0000", "0.0000 1.7799 1.7799"], "supercell_matrix": [[-3, 0, 3], [-3, 0, -3], [-3, -6, -3]], "nearest_image_Å": 10.7}, "run_times": ["a rough start in PBEsol or PBEsol+U, an HSE06 relaxation, and the couplings in HSE06 and then in the three other methods, in VASP (216 atoms): 1,519 s on 16 vCPUs (Intel Xeon)."]}